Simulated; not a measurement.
{"formula": "TbNiAl2", "space_group": "Cmcm", "property": "optical response and colour of a metal", "method": {"name": "r²SCAN", "program": "our DFT code", "known_error": "In our tests on 21 metals, its reflectance near 633 nm missed the measured one by 4 percentage points in the median, but by 19 to 28 in copper, TiN and AuAl₂, and in an earlier test by 38 in VN."}, "notes": ["The spectrum is that of independent particles, without local fields or spin–orbit coupling. The free electrons' damping isn't calculated, but taken as 0.1 eV. The transitions between bands are smeared by 0.1 eV, and their lifetimes, which would smooth peaks and dips, are left out.", "A reflectance is a flat surface's at normal incidence, and the colour is that of its mirror reflection in daylight. They and ε are means over polarisations. The film is free-standing and has that mean ε, and the sunlight is AM1.5G. The sphere is far smaller than the wavelength, and a value for a range is a mean over photon energy.", "The 4f electrons of Tb are held in the core, so every transition from or to them is missing.", "The lowest plasmon is taken as the first energy at which ε₁ rises through zero with an ε₂ under 2, or under 5 if that zero is sharp. The strongest peak of energy loss can lie far higher. Over 8 eV ε₁ often grazes zero, so the plasmon can be many eV wide, and another zero could have counted. Its energy hasn't been tested against measurement.", "The remaining notes are on the crystal's structure and ground state.", "Tb is calculated as trivalent, with its 4f electrons held in the core, so their moment and levels are left out. Its PAW file is pslibrary's, regenerated with an added f projector that was set by agreement with VASP."], "values": {"unscreened_plasma_energy_of_free_electrons_eV": 3.91, "least_unscreened_plasma_energy_over_polarisations_eV": 3.09, "polarisation_of_plasmon_and_onset": "along a", "lowest_plasmon_eV": 14.88, "interband_onset_eV": null, "reflectance_percent": {"450 nm": 50, "550 nm": 54, "633 nm": 54, "650 nm": 55}, "permittivity_at_633_nm": {"ε1": -0.58, "ε2": 19}, "interband_ε2": {"0.5 eV": 38, "0.75 eV": 22, "1 eV": 20, "1.25 eV": 31, "1.5 eV": 28, "2 eV": 19, "3 eV": 11, "5 eV": 9.1}, "plasmonic_quality_−ε1/ε2_at_633_nm": 0.03, "colour_CIELAB": {"L*": 78, "a*": -2, "b*": 3, "C*": 4}, "sunlight_absorbed_by_an_opaque_piece_percent": 44, "daylight_through_a_10_nm_film_percent": 24, "width_of_hyperbolic_range_eV": 0.0, "absorption_of_a_small_sphere_in_water_um2_per_um3": {"400 to 700 nm": 18, "700 to 1350 nm": 4.8}, "mean_interband_ε2_from_800_to_2500_nm": 26}, "structure": {"cell": {"a": 4.027, "b": 10.322, "c": 6.843}, "sites": [["Tb", "4c", 0, 0.0588, 0.25], ["Ni", "4c", 0, 0.7839, 0.25], ["Al", "8f", 0, 0.3378, 0.0554]], "relaxed_in": "r²SCAN", "starting_structure": "a calculated one from the Materials Project"}, "ground_state": {"method": "r²SCAN", "program": "our DFT code", "energy_above_hull_meV_per_atom": 0, "magnetic_order_without_4f_moments": "none"}, "notes_on_the_results": {"notes": ["The free electrons' plasma energy is 3.91 eV (4.7 along a, 3.8 along b and 3.1 along c). The plasmon is given for light polarised along a, where the crystal conducts best. That polarisation's ε₁ first rises through zero at 0.99 eV, but with an ε₂ of 20 that is too damped to count as a plasmon. The lowest zero that is sharp, or has little loss, is the plasmon at 14.88 eV.", "Up to 8 eV, the mean ε₂ of the transitions between bands has a local peak of 32 at 1.4 eV. For light polarised along a, the ε₂ of the transitions between bands is already over 1 at 0.3 eV, the lowest energy that is looked at, so no onset is given. A clear window, in which it stays under 1 just above the plasmon, is looked for only where the plasmon lies under 5 eV.", "At 633 nm, by axis, ε is −6.0 + 17i along a, 2.7 + 21i along b and 1.6 + 19i along c. Depending on the polarisation, it reflects 59% along a, 53% along b and 51% along c, a contrast of 8 points.", "The absorption of a small sphere of it in water has no strong, clear peak between 0.5 and 5 eV, but rises to 59 μm² per μm³ by 5 eV. The sphere's plasmon needs ε₁ near −3.5 and a small ε₂.", "From 2.96 eV to 4.47 eV, ε₁ is negative for one polarisation and positive for another, and that is the widest of several such stretches. But to count as hyperbolic it has to be larger in size than ε₂ in both, and no such range is 0.05 eV wide. Within that stretch it comes nearest at 3.41 eV, where ε is 2.8 + 11i along a, 2.1 + 11i along b and −3.3 + 13i along c."]}, "run_times": {"this_property": ["Our DFT code, r²SCAN single point with independent-particle optics (8 atoms, 540 k-points, 63 empty bands): 29 min on 4 vCPUs (AMD EPYC)."]}}